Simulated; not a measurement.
{"formula": "Ba8Sb5Br", "space_group": "I-4", "property": "Bader charges", "method": {"name": "r²SCAN+rVV10, with Bader's analysis of the density", "program": "our DFT code", "known_error": "In our tests on over 100 crystals, our DFT code's and VASP's mean charges of an element differed by 0.01 e in the median, and by about 0.3 e at most, in perchlorates, where our DFT code's match a calculation with all the electrons."}, "notes": ["A Bader charge is not an oxidation state: in a salt it's usually smaller, and in an alloy it also counts how the atoms share the space.", "Our own script averages the atoms' charges, and gives any maximum of the density on a bond between two like atoms of a non-metal or metalloid to those atoms.", "The values leave out spin–orbit coupling.", "The remaining notes are on the crystal's structure and ground state.", "Without spin–orbit coupling, a narrow gap in r²SCAN+rVV10 of a compound of Sb, Te, Hg or Tl can be too wide as well as too narrow.", "With spin–orbit coupling a gap in r²SCAN+rVV10 is usually too narrow, so it needn't be nearer the real one than the gap without."], "structure": {"cell": {"a": 10.415, "c": 10.441}, "sites": [["Ba", "8g", 0.0734, 0.317, 0.9362], ["Ba", "8g", 0.0746, 0.1727, 0.302], ["Sb", "2a", 0, 0, 0], ["Sb", "8g", 0.1289, 0.2481, 0.6209], ["Br", "2c", 0, 0.5, 0.25]], "relaxed_in": "r²SCAN+rVV10", "starting_structure": "a calculated one from the Open Quantum Materials Database"}, "values": {"mean_charges_e": {"Ba": 1.27, "Sb": -1.86, "Br": -0.89}, "mean_basin_volumes_Å3": {"Ba": 30.9, "Sb": 55.2, "Br": 43.2}}, "ground_state": {"method": "r²SCAN+rVV10", "program": "our DFT code", "energy_above_hull_meV_per_atom": 0, "magnetic_order": "none"}, "run_times": {"this_property": ["Our DFT code, r²SCAN+rVV10 single point with Bader charges (14 atoms, 4×4×4 k-mesh): 89 s on 4 vCPUs (Intel Xeon)."]}}